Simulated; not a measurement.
{"formula": "BiNi2BP2O10", "space_group": "P2_1/m", "property": "effective masses", "method": {"name": "r²SCAN+U without spin–orbit coupling or phonons, as the bare bands' conductivity masses, averaged over each edge's carriers at 300 K", "program": "The DFT code and BoltzTraP2 26.3.1"}, "notes": ["A carrier's mass is the harmonic mean over directions.", "The distance to the next band is the least at one k-point, among the states within 0.1 eV of the edge.", "Spin–orbit coupling on its heavy atoms can change the masses markedly.", "The moments are held in their order, which a real crystal may have lost at 300 K. Another order, even of nearly the same energy, can halve or double a heavy mass.", "Values are capped at 50 mₑ. A heavier mass is only rough, and the interpolation's noise can make it far too light.", "These masses can depend strongly on the U, and with the same U two codes differed by a quarter in one of our tests. Real carriers in such a crystal may hop as small polarons, which are left out.", "Coordinates of k are in the reciprocal axes of the conventional cell.", "The remaining notes are on the crystal's structure and ground state.", "In our tests on oxides of divalent Mn or Ni, the gap in r²SCAN with a U was mostly too narrow, by up to 1.8 eV.", "r²SCAN+U can choose the wrong magnetic order, or give one to a crystal that really has none."], "caution": "Some of these results are doubtful; see the notes after them.", "structure": {"cell": {"a": 5.053, "b": 11.26, "c": 6.334, "beta": 107.09}, "sites": [["Bi", "2e", 0.2487, 0.25, 0.0565], ["Ni", "4f", 0.151, 0.6059, 0.6648], ["B", "2e", 0.4377, 0.25, 0.512], ["P", "4f", 0.2937, 0.5645, 0.2144], ["O", "2e", 0.1513, 0.25, 0.3639], ["O", "2e", 0.6258, 0.25, 0.3743], ["O", "4f", 0.0834, 0.5492, 0.3452], ["O", "4f", 0.1463, 0.6253, 0.9921], ["O", "4f", 0.4302, 0.0518, 0.1813], ["O", "4f", 0.4658, 0.1446, 0.6543]], "relaxed_in": "r²SCAN+U (U = 2.4 eV on Ni)", "starting_structure": "a measured one from the Crystallography Open Database"}, "values": {"electron_mass_mₑ": 31, "electron_masses_by_direction_mₑ": {"at 25° from the normal to the ab plane": 16, "at 25° from a": 35, "along b": "over 50"}, "electron_density_of_states_mass_mₑ": 11, "effective_density_of_conduction_states_at_300_K_per_cm3": 9.2e+20, "conduction_bottom_at": "zone-boundary point k = (0.5, 0, 0)", "distance_to_the_next_conduction_band_of_its_spin_eV": 0.07, "hole_mass_mₑ": 11, "hole_masses_by_direction_mₑ": {"at 6° from a": 7.5, "at 6° from the normal to the ab plane": 14, "along b": 15}, "hole_density_of_states_mass_mₑ": 11, "effective_density_of_valence_states_at_300_K_per_cm3": 8.8e+20, "valence_top_at": "near k = (0.12, 0, −0.38)", "distance_to_the_next_valence_band_of_its_spin_eV": 0.12}, "ground_state": {"method": "r²SCAN+U", "program": "dft", "energy_above_hull_meV_per_atom": 0, "magnetic_order": "antiferromagnetic"}, "notes_on_the_results": {"notes": ["Electrons, whose edge lies at the zone-boundary point k = (0.5, 0, 0): 16.1 mₑ at 25° from the normal to the ab plane, 34.8 at 25° from a and 130 along b, with a harmonic mean of 30.6. Their density-of-states mass, with all bands and valleys, is 11.0 mₑ. At the edge's own wavevector, the next band of its spin lies 0.14 eV higher. Among the states within 0.1 eV of the edge, that vertical distance falls to about 0.07 eV.", "HSE06 puts the valence top near k = (0.17, 0.5, −0.33), so the holes' masses may differ from these."], "on_the_method": {"known_error": "We have no test on magnets or on bands as narrow as its electrons' and holes', whose masses depend strongly on the functional and the U, and whose real carriers often hop as small polarons."}}, "run_times": {"this_property": ["r²SCAN+U single point with band energies, 5 runs (32 atoms, 126 k-points, spin-polarised): from 3.2 min (bands at 1 k-point) to 11 min (bands at 320 k-points) on 16 vCPUs, summing to 35 min.", "BoltzTraP2, band interpolation and Boltzmann transport (32 atoms, 20 bands, 253 irreducible k-points): 9 s on 4 vCPUs (AMD EPYC).", "Together these used 9.3 vCPU-hours."]}}